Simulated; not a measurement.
{"formula": "CuAs2Se", "space_group": "P3m1", "property": "optical response and colour of a metal", "method": {"name": "r²SCAN+rVV10", "program": "dft", "known_error": "In our tests on 21 metals, its reflectance near 633 nm missed the measured one by 4 percentage points in the median, but by 19 to 28 in copper, TiN and AuAl₂, and in an earlier test by 38 in VN."}, "notes": ["The spectrum is that of independent particles, without local fields or spin–orbit coupling. The free electrons' damping isn't calculated, but taken as 0.1 eV. The transitions between bands are smeared by 0.1 eV, and their lifetimes, which would smooth peaks and dips, are left out.", "A reflectance is a flat surface's at normal incidence, and the colour is that of its mirror reflection in daylight. They and ε are means over polarisations. The film is free-standing and has that mean ε, and the sunlight is AM1.5G. The sphere is far smaller than the wavelength, and a value for a range is a mean over photon energy.", "r²SCAN+rVV10 puts the filled d bands of Cu too high, so any transitions from them begin too low, in a true metal by some tenths of an eV. Local fields would change ε most for light polarised perpendicular to its layers.", "The lowest plasmon is taken as the first energy at which ε₁ rises through zero with an ε₂ under 2, or under 5 if that zero is sharp. The strongest peak of energy loss can lie far higher."], "structure": {"cell": {"a": 3.737, "c": 6.91}, "sites": [["Cu", "1a", 0, 0, 0], ["As", "1a", 0, 0, 0.3426], ["As", "1b", "1/3", "2/3", 0.5301], ["Se", "1c", "2/3", "1/3", 0.8762]], "relaxed_in": "r²SCAN+rVV10", "starting_structure": "a calculated one from the Alexandria database"}, "values": {"unscreened_plasma_energy_of_free_electrons_eV": 4.21, "least_unscreened_plasma_energy_over_polarisations_eV": 3.14, "polarisation_of_plasmon_and_onset": "across c", "lowest_plasmon_eV": 1.33, "interband_onset_eV": null, "width_of_clear_window_above_plasmon_eV": 0.0, "reflectance_percent": {"450 nm": 36, "550 nm": 39, "633 nm": 37, "650 nm": 38}, "permittivity_at_633_nm": {"ε1": 6.7, "ε2": 11}, "interband_ε2": {"0.5 eV": 35, "0.75 eV": 19, "1 eV": 5.1, "1.25 eV": 4.6, "1.5 eV": 6.6, "2 eV": 10, "3 eV": 9.6, "5 eV": 10}, "colour_CIELAB": {"L*": 68, "a*": -2, "b*": 2, "C*": 3}, "sunlight_absorbed_by_an_opaque_piece_percent": 55, "daylight_through_a_10_nm_film_percent": 37, "width_of_hyperbolic_range_eV": 0.0, "absorption_of_a_small_sphere_in_water_um2_per_um3": {"400 to 700 nm": 13, "700 to 1350 nm": 11}, "mean_interband_ε2_from_800_to_2500_nm": 12}, "ground_state": {"method": "r²SCAN+rVV10", "program": "dft", "energy_above_hull_meV_per_atom": 51, "magnetic_order": "none"}, "notes_on_the_results": {"notes": ["The free electrons' plasma energy is 4.21 eV (4.6 across c and 3.1 along c). The plasmon is given for light polarised across c, where the crystal conducts best. With the transitions between bands, the lowest plasmon lies at 1.33 eV, where that polarisation's ε₁ rises through zero and ε₂, with the free electrons' part, is 3.9. With such a loss a zero counts only if its width is under a fifth of its energy, and this one's width is 0.23 eV, which depends on the assumed damping. By axis, the lowest plasmons are: 1.33 eV across c and none under 8 eV (a zero at 1.10 eV is too damped) along c.", "Up to 8 eV, the mean ε₂ of the transitions between bands has a local peak of 16 at 4.0 eV. For light polarised across c, the ε₂ of the transitions between bands is already over 1 at 0.3 eV, the lowest energy that is looked at, so no onset is given. It is over 1 at the plasmon, so no clear window, in which it would stay under 1, opens there.", "At 633 nm, depending on the polarisation, it reflects 38% across c and 36% along c, a contrast of 2 points.", "Between 0.5 and 5 eV, a small sphere of it in water absorbs with its most prominent peak at 1.24 eV, where its cross-section for each volume is 25 μm² per μm³ and ε is −3.3 + 3.8i for the polarisation that absorbs most. By 5 eV that cross-section has risen further, to 50. The sphere's plasmon needs ε₁ near −3.5 and a small ε₂.", "From 4.25 eV to 4.49 eV, ε₁ is negative for one polarisation and positive for another, and that is the widest of several such stretches. But to count as hyperbolic it has to be larger in size than ε₂ in both, and no such range is 0.05 eV wide. Within that stretch it comes nearest at 4.40 eV, where ε is 0.60 + 12i across c and −3.9 + 13i along c."]}, "run_times": {"this_property": ["r²SCAN+rVV10 single point with independent-particle optics (4 atoms, 972 k-points, 58 bands, k·p interpolation between the k-points): 49 s on 4 vCPUs (AMD EPYC)."]}}